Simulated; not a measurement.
{"formula": "In3(PO4)2", "space_group": "I-43d", "property": "lattice thermal conductivity", "of": {"temperature_K": 600}, "method": {"name": "the phonons' Boltzmann equation with three-phonon, four-phonon and isotope scattering, and wave-like tunnelling between branches, on forces from r²SCAN", "program": "The DFT code, phono3py 4.13 and FourPhonon 1.3, with our own scripts for the force constants", "known_error": "In our tests near 300 K, some in PBEsol, crystals that were too anharmonic for this method or had imaginary modes came out at 0.3 to 4 times the measured value."}, "notes": ["Wavevectors q are in the reciprocal axes of the conventional cell.", "The remaining notes are on the crystal's structure and ground state.", "The gap in r²SCAN is typically 20 to 30% too narrow, by our tests."], "caution": "Some of these results are doubtful; see the notes after them.", "values": {"conductivity_W_per_m_K": null}, "structure": {"cell": {"a": 11.165}, "sites": [["In", "24d", 0.2558, 0, 0.25], ["P", "16c", 0.0452, 0.0452, 0.0452], ["O", "16c", 0.214, 0.214, 0.214], ["O", "48e", 0.0376, 0.3812, 0.1263]], "relaxed_in": "r²SCAN", "starting_structure": "a measured one from the Crystallography Open Database"}, "ground_state": {"method": "r²SCAN", "program": "dft", "energy_above_hull_meV_per_atom": 0, "magnetic_order": "none"}, "notes_on_the_results": {"notes": ["The conductivity isn't settled, since at 600 K the calculated widths of its phonons are on average 34.1% of their frequencies, counting none as over 100%, and we trust this perturbation theory only up to 8%. Without four-phonon scattering, whose calculated rates are unsure once they are so high, the mean width would be 16.7%. The fitted force constants give no imaginary phonon.", "The solution itself came to 0.76 W/(m K), as a mean over directions. That and the figures below may be far off, and count as no values. In our tests, crystals that were too anharmonic mostly came out at 0.4 to 0.9 times their measured conductivities, but CuI at 4 times. The force constants were fitted to the forces in 28 randomly displaced supercells, with Born charges found by perturbation theory with r²SCAN.", "The heat capacity is 2.73 MJ/(m³ K). In displacements as large as classical thermal motion's, the cubic forces are 19% of the harmonic ones. The strongest bonds set that figure, which says little of a loosely held atom. Over all the modes, most of which carry little heat, the phonons' widths are on average 34.1% of their frequencies, and would be 16.7% without four-phonon scattering. Four-phonon collisions make 40% of the scattering of those that carry the heat.", "Half of the heat is carried by phonons below 161 cm⁻¹, and nine tenths below 911, in a spectrum that reaches 1109 and whose widest gap runs from 599 to 897. Half is carried by free paths of over 0.11 nm, in modes that hold 7.4% of the heat capacity. Half is carried by phonons that are faster than 0.74 km/s, and half by those that live longer than 0.15 ps. These medians follow whichever modes still carry the heat, so more scattering can raise them.", "By frequency, in steps of 100 cm⁻¹ from zero, the shares of the heat are 37, 20, 3, 5, 16, 5, 0, 0, 1 and 9%, with 4% above 1000. By branch, counted from the lowest at each wavevector, the first 6 carry 1, 0, 2, 3, 7 and 1%, and the other 150 together 85%.", "These are the 8 modes with the largest shares of the heat on this mesh of 125 wavevectors, each with its number of equivalent wavevectors, its frequency, speed and lifetime, and their joint share: branch 5 at q = (1/5, 1/5, 0), ×12, 24 cm⁻¹, 1.8 km/s, 0.21 ps, 3.1%; branch 4 at q = (1/5, 1/5, 0), ×12, 22 cm⁻¹, 1.6 km/s, 0.23 ps, 2.9%; branch 9 at q = (2/5, 0, 0), ×6, 58 cm⁻¹, 4.3 km/s, 0.07 ps, 2.5%; branch 129 at q = (2/5, 1/5, 1/5), ×24, 914 cm⁻¹, 0.88 km/s, 0.74 ps, 2.2%; branch 8 at q = (1/5, 1/5, 0), ×12, 43 cm⁻¹, 2.4 km/s, 0.11 ps, 1.9%; branch 5 at q = (3/5, 1/5, 0), ×24, 38 cm⁻¹, 1.4 km/s, 0.14 ps, 1.6%; branch 5 at q = (2/5, 1/5, 1/5), ×24, 31 cm⁻¹, 1.4 km/s, 0.13 ps, 1.4%; branch 13 at q = (3/5, 1/5, 0), ×24, 72 cm⁻¹, 1.7 km/s, 0.07 ps, 1.2%. The modes nearest Γ also stand for the longer waves that the mesh misses, so their shares, and those of the lowest frequencies, depend on the mesh. The four-phonon rates are sampled at random, so the lifetime and share of a mode that is scattered mostly that way can be far off.", "It would be 4% higher without four-phonon scattering, the same with one isotope of each element, and the same by relaxation times. Tunnelling between modes gives 97% of it, or 0.74 W/(m K), which is left out of the shares of the heat above. In grains of 100 nm, whose walls scatter every phonon, it is 0.76 W/(m K), or 100% as much. Of the heat in those grains, tunnelling aside, half is carried below 161 cm⁻¹ and nine tenths below 911, and the lowest three branches carry 3%. Tunnelling isn't calculated again for the mean values without four-phonon scattering, with one isotope of each element and in grains, but is held at 0.74 W/(m K).", "By the fitted force constants, the lowest optical mode at Γ is 19 cm⁻¹, with 91% of its kinetic energy on In; and the lowest mode of the waves that double the cell, at N, is 21 cm⁻¹, moving the atoms mostly across the wavevector, with 87% of its kinetic energy on In and 10% on O. Under 40 cm⁻¹ the fit can be off by tens of cm⁻¹, and can hide a weak instability.", "At 600 K its phonons are strongly damped. Heat then also shifts their frequencies, which is left out, and can change the value by a third or more. The widths and the four-phonon share may be too high, and the conductivity too low, since the crystal has stiff bonds, with phonons up to 1109 cm⁻¹, and where such bonds swing, as in a molecular ion, this method can overstate four-phonon scattering.", "A separate calculation of its harmonic spectrum, by frozen waves, found no imaginary mode at its own wavevectors."]}, "run_times": {"this_property": ["Drawing of randomly displaced supercells: 4 s on 4 vCPUs (Intel Xeon).", "r²SCAN single point, 32 runs: from 22 s (260 atoms, 1 k-point) to 92 s (260 atoms, 4 k-points) on 16 vCPUs (AMD EPYC), summing to 25 min.", "r²SCAN DFPT permittivity and Born charges with their ground state (52 atoms, 3×3×3 k-mesh, further k-points of its own for the field's response): 41 s on 16 vCPUs (AMD EPYC).", "phono3py and FourPhonon, phonon Boltzmann transport with three-phonon scattering and randomly sampled four-phonon processes, after a fit of force constants to given forces (52 atoms, 125 three-phonon q-points): 4.6 min on 16 vCPUs (AMD EPYC).", "Together these used 8.1 vCPU-hours."]}}